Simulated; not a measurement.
{"formula": "HfSiO4", "space_group": "I4_1/amd", "property": "point defect", "of": {"defect": "Si on Hf's site"}, "method": {"name": "r²SCAN supercell at one k-point, searched from several starting structures in PBEsol, corrected for its size, and set against HSE06's band edges", "program": "VASP 6.6.1, with our DFT code for the band edges and the permittivity, and pydefect 0.10.1 for the correction", "known_error": "This sort of defect wasn't checked systematically, but donors' levels deeper than 0.1 eV were 0.4 eV from measured ones on average, and anion vacancies' 0.6 eV; formation energies were 0.5 eV off for Schottky and Frenkel pairs, nearly all in halides, and a like calculation of neutral oxygen vacancies was 0.8 eV off."}, "notes": ["An electron that might trap itself beside it wasn't sought. This Si has no valence electron left to give once the defect's charge is 0, so at +2 the further holes are on the host's atoms, some of which may have formed a new bond. Only the nearest neighbours are listed, so longer bonds may be left out.", "The remaining notes are on the crystal's structure and ground state.", "The gap in r²SCAN is typically 20 to 30% too narrow, by our tests."], "caution": "Some of these results are doubtful; see the notes after them.", "structure": {"origin_choice": 2, "cell": {"a": 6.582, "c": 5.971}, "sites": [["Hf", "4a", 0, 0.75, 0.125], ["Si", "4b", 0, 0.25, 0.375], ["O", "16h", 0, 0.0654, 0.1949]], "relaxed_in": "r²SCAN", "starting_structure": "a measured one from the Crystallography Open Database"}, "values": {"stable_charges": null, "transition_levels": null}, "ground_state": {"method": "r²SCAN", "program": "our DFT code", "energy_above_hull_meV_per_atom": 0, "magnetic_order": "none"}, "notes_on_the_results": {"notes": ["Charges from +4 to −2 were calculated, in a supercell of 96 atoms whose images lie 11.1 Å apart. There, at one mean-value k-point, away from Γ, VASP relaxed 27 defect structures with PBEsol, and then, with r²SCAN, the best at each charge that the defect held. A relaxation stops, often at its first step in the second functional, once it is predicted to gain under 4 meV more in the first or 8 meV in the second, and that gain is counted. One that runs out of steps may have up to 50 meV left. The size correction (after Kumagai and Oba) uses a static permittivity of 11.6.", "The band edges are HSE06's, by our DFT code, 7.2 eV apart. Aligned by the mean electrostatic potential, HSE06's valence-band top lies 0.81 eV below r²SCAN's, and its conduction-band bottom 0.50 eV above r²SCAN's, whose gap is 5.94 eV with the supercell's settings. These values leave out spin–orbit coupling, which hardly changes the ground state's gap. Unless it is said below, a deep level stays put while those edges move, so its depth changes by that edge's shift.", "The defect's levels aren't settled, since at a charge of 0 a run didn't finish or didn't settle.", "The study goes on without counting those runs of the defect, so none of the numbers below is settled. As the Fermi level rises through the gap, the defect's charge goes from +2 to +1, then 0, then −1, then −2. (+2/+1) isn't settled: it comes out 0.57 eV above the valence-band top and 6.68 eV below the conduction-band bottom, but would move towards the trapped hole's level by as much as that one is too deep. The crossing (+2/0) doesn't depend on that, and lies 0.91 eV above the valence-band top. (+1/0) lies 1.25 eV above the valence-band top and 5.99 eV below the conduction-band bottom: its hole traps itself on a single O (one with 1 Hf and 2 Si neighbours). That comes from the closed shell's own orbital, counted from the band edge, which avoids the self-interaction that spreads such a carrier. This level moves with that edge, so HSE06's shift is no part of its depth. This study doesn't try the perfect crystal, which may trap a hole as deeply by itself. (0/−1) lies 4.86 eV above the valence-band top and 2.39 eV below the conduction-band bottom. (−1/−2) lies 5.46 eV above the valence-band top and 1.78 eV below the conduction-band bottom.", "At a charge of 0, it has 6 O at 1.82 to 1.99 Å, where Hf had 8 O at 2.12 to 2.26 Å (of which 2 O are now 2.88 Å away), and lies 0.5 Å off the site. At a charge of −1, with one unpaired electron and 57% of the atoms' spin on one Si, it has 5 O at 1.76 to 2.39 Å, where Hf had 8 O at 2.12 to 2.26 Å (of which 3 O are now 2.70 to 2.83 Å away), and lies 0.5 Å off the site. At a charge of +2, it has 5 O at 1.67 to 1.85 Å, where Hf had 8 O at 2.12 to 2.26 Å (of which 3 O are now 2.66 to 2.88 Å away), and lies 0.7 Å off the site, and one O atom has moved 1.2 Å towards the defect's site. At a charge of −2, it has 4 O at 1.95 to 2.24 Å, where Hf had 8 O at 2.12 to 2.26 Å (of which 4 O are now 2.48 to 2.60 Å away). At a charge of +1 the defect has the trapped hole. 81% of its orbital is on one O. The O's 2 bonds to Si, of 1.67 to 1.97 Å, lengthen by between 0.03 and 0.72 Å, and its bond to Hf, of 2.40 Å, shortens by 0.03 Å. The O moves 0.32 Å relative to those neighbours. A bond breaks between one O and one Si, which part from 1.97 to 2.70 Å.", "Formation energy, not settled: 4.90 eV with the Fermi level in mid-gap (3.09 eV at the valence-band top and 0.73 eV at the conduction-band bottom), under the conditions of growth that favour the defect most, with chemical potentials, counted from the elements at 0 K, of 0.00 eV for Si and −2.58 eV for Hf, in equilibrium with solid SiO₂ from the Materials Project. Under the conditions that favour it least, it costs 0.47 eV more.", "At a charge of −1 the defect can capture a hole from the valence-band top, which frees 4.86 eV. Its luminescence isn't settled, since its levels aren't, so these numbers are only for information. The atoms then move, by 4.7 amu^½ Å in mass-weighted distance, and give 1.67 eV to phonons, so the emission peaks at 3.19 eV. Of that relaxation, 0.36 eV is the correction for the cell's size, mostly for the ions' polarisation beyond it. The motion and its forces are only those within the cell. By the forces that set off that motion, the phonons' mean energy is 64 meV, and so the Huang–Rhys factor is 26. That makes the band 0.77 eV wide at half its height in the cold, and 0.84 eV at 300 K. The two states' parabolas cross 1.5 eV up, which is the classical barrier to capture without light. Any error in HSE06's gap passes into these energies.", "At a charge of 0 at least one starting structure didn't settle, or rearranged the whole cell, and is left out.", "These further numbers aren't settled. A state at a charge of +3 isn't counted, since this method can't put a further, loosely held hole on the same footing as the trapped first one. If it is counted, then by r²SCAN's own states, at +4, +3, +2, +1, 0, −1 and −2, without the trapped one, (+3/+2) lies 0.73 eV above the valence-band top."]}, "run_times": {"this_property": ["Our DFT code, r²SCAN single point (12 atoms, 4×4×4 k-mesh): 4 s on 4 vCPUs (AMD EPYC 9R45).", "Our DFT code, HSE06 single point with band energies (12 atoms, 45 k-points, bands at 6 k-points): 41 s on 16 vCPUs (AMD EPYC).", "Our DFT code, r²SCAN single point with band energies (12 atoms, 192 k-points, bands at 4 k-points): 10 s on 4 vCPUs (AMD EPYC).", "Our DFT code, r²SCAN DFPT Γ-point phonons, permittivity and Born charges with their ground state (12 atoms, 4×4×4 k-mesh, further k-points of its own for the field's response): 31 s on 4 vCPUs (AMD EPYC 9R45).", "pydefect, finite-size charge corrections, 40 runs: 2 to 4 s each on 4 vCPUs, summing to 1.8 min.", "Its runs, timed or not, include those on the perfect crystal, and any on an element, but not those behind its hull of competing phases."]}}